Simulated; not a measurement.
{"formula": "BaLaPd4Sn2", "space_group": "P-6m2", "property": "surface energy and work function", "of": {"face": "(1 0 -1 1)", "terminations": ["Pd, with La at 1.06 Å beneath it as cut", "Pd, with Sn at 1.04 Å beneath it as cut"]}, "method": {"name": "r²SCAN on a slab", "program": "dft", "known_error": "In our r²SCAN tests, work functions were 0.2 eV too low on average and up to 0.7 (37 faces of 16 crystals), and five elements' mean surface energies within 21% of measurement; compounds' are untested."}, "notes": ["The surface stress is rough: in our test on one face of a metal, it went from 0.8 to 1.9 N/m with the mesh and the thickness.", "The cut isn't flat, but goes round some atoms.", "The cut breaks 7.7 Ba–Pd (3.35 to 3.50 Å), 7.7 La–Pd (3.26 Å), 7.7 Pd–Pd (2.89 Å), 7.7 Pd–Sn (2.72 to 2.74 Å), 5.8 Ba–Sn (3.84 Å) and 3.9 La–Sn (3.63 Å) bonds per nm², for the two new faces together.", "The slab's two sides differ, so its energy and stress are their means, and any pair of numbers is in the order of the terminations.", "The slab is bare and stoichiometric. A learned potential (PET-OMat) chose its cut and starting positions, from which r²SCAN relaxed it, with its middle held. A reconstruction may have been missed, and no other thickness was tried.", "The values leave out spin–orbit coupling."], "values": {"mean_surface_energy_J_per_m2": 0.98, "work_function_eV": [3.19, 3.93], "mean_tensile_surface_stress_averaged_over_directions_N_per_m": 0.5, "outer_atoms_move_out_from_slab_middle_A": [{"Pd": -0.15}, {"Pd": -0.54}]}, "structure": {"cell": {"a": 4.636, "c": 10.417}, "sites": [["Ba", "1a", 0, 0, 0], ["La", "1d", "1/3", "2/3", 0.5], ["Pd", "2g", 0, 0, 0.3218], ["Pd", "2h", "1/3", "2/3", 0.216], ["Sn", "2i", "2/3", "1/3", 0.2648]], "relaxed_in": "r²SCAN", "starting_structure": "a calculated one from the Open Quantum Materials Database", "slab": {"atoms": 24, "thickness_A": 11.2, "surface_cell": {"a": 4.64, "b": 11.4, "gamma": 78.3}}}, "ground_state": {"method": "r²SCAN", "program": "dft", "energy_above_hull_meV_per_atom": 38, "magnetic_order": "none"}, "notes_on_the_results": {"notes": ["Relaxing forms new Pd–Pd bonds of 2.77 Å in place of severed ones.", "Another cut of this face gives 0.99 J/m², as the mean of its two sides."]}, "run_times": {"this_property": ["The learned potential PET-OMat, first guess at the structure, which DFT may not use (8 atoms): 15 s on 4 vCPUs (AMD EPYC).", "The learned potential PET-OMat, screening and relaxations of candidate slabs, 3 runs (at most 112 atoms): from 49 s (1 face) to 4.0 min (12 faces) on 16 vCPUs (AMD EPYC), summing to 5.9 min.", "r²SCAN relaxation in a fixed cell, 6 runs (cell with vacuum): from 17 s (16 atoms, 64 k-points, 5 steps) to 4.1 min (48 atoms, 16 k-points, 5 steps) on 16 vCPUs, summing to 9.0 min.", "r²SCAN single point, 8 runs: from 14 s (16 atoms, 144 k-points, cell with vacuum) to 90 s (48 atoms, 36 k-points, cell with vacuum) on 16 vCPUs (AMD EPYC), summing to 6.8 min.", "r²SCAN single point, 3 runs (8 atoms): from 48 s (1,008 k-points) to 4.9 min (1,080 k-points) on 4 vCPUs (Intel Xeon), summing to 9.4 min.", "Together these used 6.4 vCPU-hours.", "These runs were for 6 cuts of its faces together."]}}